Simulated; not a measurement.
{"step": "dmap* → CH3N(CH3)CH2C(CH3)O* + H*", "abbreviations": {"dmap": "1-dimethylamino-2-propoxide, C5H12NO"}, "face": "δ-Ni₂Si(100)", "about": "Part of a network of reactions for the thermal atomic layer deposition of Ni2Si on itself. The slab was cut from the crystal at rev-vdW-DF2's lattice (a = 5.016, b = 3.715, c = 7.040 Å), and is 6.9 Å thick, with its lowest 44% of atoms held and Ni outermost. In rev-vdW-DF2 it had the lowest surface energy, by only 1 to 3%, of 57 endings of 9 low-index faces that aren't polar, each in its smallest cell, at chemical potentials midway between those of the film's equilibria with its two neighbouring solids. In rev-vdW-DF2's tests of this slab with Cl, CO and an adatom, a finer k-mesh than the energies' moved an energy of adsorption by up to 0.007 eV (0.5%), a wider cell (where the site was the same) by 0.009 eV (0.7%), and more held layers by 0.07 eV (5.0%), where the percentages are of those energies' mean size. The film is taken to be this form of the crystal, though it may grow in another, or be amorphous.", "method": "Plane-wave PAW DFT in our DFT code. rev-vdW-DF2 made the structures and vibrations, from starts that learned potentials proposed, and r²SCAN+rVV10, optB88-vdW and RPBE are single points on those structures. optB88-vdW is close kin to rev-vdW-DF2, so their agreement shows little, and RPBE has no dispersion, so it binds large fragments too weakly. A star marks what is adsorbed. Each fragment is alone in its cell on a clean face, where a film that grows is crowded and rough. Energies are electronic, with no zero-point energy unless they say so. The slab is Ni48Si24, with its lowest 32 atoms held, in a cell of 1.05 nm² by 25 Å, with a dipole correction. Its k-mesh is 2×2 shifted for structures and 3×3 for energies, which are extrapolated from a Gaussian smearing of 0.2 eV. Each energy had a search for lower electronic states. rev-vdW-DF2's also tested for a magnet, and the other methods have spin only where it found one. Wavenumbers are with the slab held still, so by the reduced mass the stretch of a bond to one of its atoms is too low, by up to about half where that atom is much the lighter. Reactants and products are each at their lowest found, and apart, from runs that aren't among those timed here. Atoms count as bonded within 1.22 times the sum of their covalent radii plus 0.1 Å, and hollows of different stacking aren't told apart.", "search": "The learned potential PET-MAD began 18 scans and 40 guesses with the bonds half made, and refined the lowest, which it also tried at 24 other places. Another learned potential climbed from 32 copies of the lowest tops. DFT tried 3 of the lowest paths, and a lower one may exist. Moves between sites and conformers are taken to be faster than the step. One calculator jumped between all these structures, which is the likely cause of any warning on its trajectory's energy.", "known_errors": ["Against 15 barriers of small molecules on Ru, Rh, Ir and NiAl, derived from measurements (three are those of functionals that match molecular beams, one of them RPBE), the mean absolute error was 0.41 eV (46% of the mean size) in rev-vdW-DF2, 0.50 (55%) in r²SCAN+rVV10, 0.35 (39%) in optB88-vdW and 0.16 (18%) in RPBE. On average rev-vdW-DF2 put the 7 from the gas 0.56 eV (77%) too low, the 5 splittings on the surface 0.29 eV (31%) too low and the 3 recombinations 0.28 eV (22%) too high. In rev-vdW-DF2, 29 differences between them of over 0.2 eV (0.87 on average) were 58% off, and 86% had the right sign. So rev-vdW-DF2 missed our pass mark (0.2 eV and 25%, with differences under 50% off and 85% right in sign). RPBE met it. Trends between faces are barely tested. No measured case had a halogen, a precursor or a large ligand, or was on Mo or a silicide.", "A random 162 steps were searched again on PET-MAD alone, about three times as hard and from another seed. In rev-vdW-DF2 its top was over 0.1 eV lower (about 14% of a typical barrier) in 24, and that much higher in 11. Only 10 of the lower ones were converged saddles that lead to the products, and those were at most 0.5 eV lower.", "As a test of the program alone, VASP made r²SCAN+rVV10 single points on the same structures for 1099 steps of smaller fragments without spin. Its barriers differed from our DFT code's by a mean 0.004 eV (0.6% of their mean size), and by at most 0.03."], "outcome": "The top is a saddle that was converged on DFT's forces, with a negative curvature along its mode. DFT relaxations from its two sides gave the structures before and after it. Those could stop at 0.05 eV/Å, so either may be a shelf and no true minimum.", "top_above_the_reactants_eV": {"rev-vdW-DF2": 1.1, "r²SCAN+rVV10": 1.14, "optB88-vdW": 1.17, "RPBE": 1.19, "range": "0.09 eV, 8% of their mean size (0.07 eV without RPBE)"}, "reaction_energy_eV": {"rev-vdW-DF2": 0.53, "r²SCAN+rVV10": 0.53, "optB88-vdW": 0.61, "RPBE": 0.43, "range": "0.18 eV, 34% of their mean size (0.08 eV without RPBE)", "signs": "agree"}, "rates": {"about": "By transition-state theory, at kT/h over the highest in free energy of the top and the two sides, with no tunnelling, diffusion or count of equivalent paths. Where two fragments meet, a constant is per site, and is to be multiplied by both coverages. The adsorbate's atoms vibrate harmonically on a rigid slab, with imaginary modes and those under 50 cm⁻¹ raised to that, which understates the entropy of what is loosely bound.", "°C": [200, 300, 400], "forward": {"rev-vdW-DF2_zero_point_change_to_the_top_eV": -0.17, "rev-vdW-DF2_prefactor_over_the_top_at_300_°C_per_s": "9.1e+12", "log10_rate_constant_per_s": {"rev-vdW-DF2": [2.9, 4.7, 6.0], "r²SCAN+rVV10": [2.5, 4.4, 5.8], "optB88-vdW": [2.2, 4.1, 5.5], "RPBE": [2.0, 4.0, 5.4], "range": [0.9, 0.7, 0.6], "range_without_RPBE": [0.7, 0.6, 0.5]}}, "backward": {"rev-vdW-DF2_zero_point_change_to_the_top_eV": 0.0, "rev-vdW-DF2_prefactor_over_the_top_at_300_°C_per_s": "3.5e+12", "log10_rate_constant_per_s": {"rev-vdW-DF2": [6.3, 7.4, 8.2], "r²SCAN+rVV10": [6.0, 7.2, 8.0], "optB88-vdW": [6.5, 7.6, 8.3], "RPBE": [4.3, 5.8, 6.8], "range": [2.2, 1.8, 1.5], "range_without_RPBE": [0.5, 0.4, 0.3]}}}, "in_rev-vdW-DF2": {"apart": {"dmap*": "O to 1 Ni and 1 Si; N to 1 Ni", "CH3N(CH3)CH2C(CH3)O*": "C to 1 Ni; O to 1 Ni; N to 1 Ni", "H*": "H to 2 Ni"}, "along_the_path": {"before": {"eV_against_the_top_on_the_structures_mesh": -0.69, "parting_C5–H6_Å": 1.14, "bonded": "H to 1 Ni; O to 1 Si; N to 1 Ni"}, "top": {"eV_against_the_top_on_the_structures_mesh": 0.0, "parting_C5–H6_Å": 1.65, "bonded": "C to 1 Ni; H to 1 Ni; O to 1 Si; N to 1 Ni"}, "after": {"eV_against_the_top_on_the_structures_mesh": -0.56, "parting_C5–H6_Å": 2.79, "bonded": "C to 1 Ni; H to 2 Ni; O to 1 Si; N to 1 Ni"}}, "at_the_top": {"bonds_to_the_slab_Å": {"C5–Ni(s)": [2.06], "H6–Ni(s)": [1.46], "O7–Si(s)": [1.71], "N11–Ni(s)": [2.04]}, "own_bonds_Å": {"C1–C5": 1.52, "C5–O7": 1.45, "C5–C8": 1.56, "C8–N11": 1.5, "N11–C12": 1.49, "N11–C16": 1.48}, "bader_charge_e": -0.8, "bader_charges_e": {"C1": 0.04, "C5": 0.34, "O7": -1.25, "C8": 0.29, "N11": -0.91, "C12": 0.28, "C16": 0.29}, "work_function_eV": {"clean": 4.95, "with_it": 3.89}, "d_band_centre_of_the_bonded_atoms_when_clean_eV": -1.33, "largest_move_of_a_slab_atom_Å": 0.3, "wavenumbers_cm-1": "631i 62 99 116 124 173 211 218 276 291 295 320 322 342 426 461 468 521 559 628 796 837 890 895 966 998 1042 1068 1082 1112 1139 1162 1208 1295 1344 1355 1385 1407 1417 1420 1425 1429 1436 1441 1452 2076 2857 2889 2895 2922 2991 2998 3004 3007 3016 3041 3043", "structure_Å": "C1 0.00 0.00 2.92; H2 -0.63 0.81 2.53; H3 -0.61 -0.63 3.59; H4 0.83 0.44 3.49; C5 0.52 -0.86 1.77; H6 1.64 0.29 1.38; O7 -0.64 -1.46 1.17; C8 1.41 -2.03 2.28; H9 0.98 -2.95 1.86; H10 1.28 -2.08 3.39; N11 2.89 -2.10 2.03; C12 3.36 -3.35 2.69; H13 2.85 -4.22 2.24; H14 3.15 -3.32 3.77; H15 4.44 -3.45 2.52; C16 3.59 -0.97 2.69; H17 4.67 -1.09 2.55; H18 3.30 -0.02 2.22; H19 3.35 -0.94 3.77; Ni(s) 1.03 0.16 0.06; Si(s) -0.73 -1.52 -0.54; Ni(s) 3.41 -2.29 0.07"}}, "run_times": ["a search for a fragment's poses with the learned potential PET-MAD (91 atoms): 807 s on 16 vCPUs (Intel Xeon).", "a search for a step's saddles with the learned potential PET-MAD (91 atoms): 1,091 s on 16 vCPUs (Intel Xeon).", "rev-vdW-DF2 search for a saddle and its ends in our DFT code, with the learned potential PET-MAD choosing the steps, 2 runs (91 atoms): 148 to 3,470 s each on 16 vCPUs (AMD EPYC, Intel Xeon).", "rev-vdW-DF2 relaxation of a slab in our DFT code (72 atoms): 23 s on 16 vCPUs (AMD EPYC).", "rev-vdW-DF2 single point on a slab in our DFT code, with a search for lower electronic states, 3 runs (72 to 91 atoms): 17 to 313 s each on 16 vCPUs (AMD EPYC).", "r²SCAN+rVV10 single point on a slab in our DFT code, with a search for lower electronic states, 2 runs (72 to 91 atoms): 100 to 373 s each on 16 vCPUs (AMD EPYC, Intel Xeon).", "optB88-vdW single point on a slab in our DFT code, with a search for lower electronic states, 2 runs (72 to 91 atoms): 37 to 84 s each on 16 vCPUs (AMD EPYC, Intel Xeon).", "RPBE single point on a slab in our DFT code, with a search for lower electronic states, 2 runs (72 to 91 atoms): 30 to 91 s each on 16 vCPUs (AMD EPYC, Intel Xeon).", "searches for saddles and their ends with a learned potential, and not DFT (91 atoms): 36 s on one shared H100.", "rev-vdW-DF2 force constants of an adsorbate by finite differences in our DFT code, 4 runs (91 atoms): 360 to 817 s each on 16 vCPUs (AMD EPYC, Intel Xeon)."]}